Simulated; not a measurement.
{"formula": "LiNi(SO4)F", "space_group": "P-1", "property": "magnetic ground state among collinear orders", "method": {"name": "r²SCAN+U (U = 2.4 eV on Ni)", "program": "dft", "known_error": "On oxides and halides with a U in our tests, it told rightly whether a magnet has a net moment or is an antiferromagnet in 158 of 184, missed measured ordered moments by 0.3 μB on average, and gave an order to 10 of 11 that really have none. Its competing phases and elements may have used one too. Put on one zero, their energies agreed within 0.13 meV per atom in nine of ten, but about one magnetic run in fifty ended in another state."}, "notes": ["The moments are spins alone, and a site's is that within a sphere whose radius is about 0.4 of its atom's shortest bond.", "A label such as Ni1 counts that element's sites, in the structure's order.", "In our tests on oxides of divalent Mn or Ni, the gap in r²SCAN with a U was mostly too narrow, by up to 1.8 eV."], "caution": "Some of these results are doubtful; see the notes after them.", "values": {"magnetic_order": "antiferromagnetic", "kind_of_order_is_decided_in_this_method": true, "net_moment_μB_per_formula_unit": 0.0, "site_moments_μB": {"Ni1": [1.73, -1.73], "Ni2": [1.73, -1.73]}, "list_of_orders": [{"order": "the ground state's order (spins opposed in all of the Ni1–Ni2 pairs at 3.57 Å, none of the Ni1–Ni1 pairs at 5.12 Å and all at 5.38 Å)", "energy_meV_per_magnetic_atom": -7.2}, {"order": "spins opposed in all of the Ni1–Ni2 pairs at 3.57 Å, all of the Ni1–Ni1 pairs at 5.12 Å and all at 5.38 Å", "energy_meV_per_magnetic_atom": -7.1}, {"order": "spins opposed in all of the Ni1–Ni2 pairs at 3.57 Å, none of the Ni1–Ni1 pairs at 5.12 Å and none at 5.38 Å", "energy_meV_per_magnetic_atom": -5.8}, {"order": "parallel spins", "energy_meV_per_magnetic_atom": 0}]}, "structure": {"cell": {"a": 5.122, "b": 5.377, "c": 7.135, "alpha": 106.87, "beta": 107.74, "gamma": 98.75}, "sites": [["Li", "2i", 0.2793, 0.6451, 0.2957], ["Ni", "1a", 0, 0, 0], ["Ni", "1b", 0, 0, 0.5], ["S", "2i", 0.3239, 0.6456, 0.7531], ["O", "2i", 0.0921, 0.6507, 0.8373], ["O", "2i", 0.2849, 0.7875, 0.6006], ["O", "2i", 0.3167, 0.3619, 0.6419], ["O", "2i", 0.3977, 0.2353, 0.0746], ["F", "2i", 0.1238, 0.917, 0.2583]], "relaxed_in": "r²SCAN+U (U = 2.4 eV on Ni)", "starting_structure": "a calculated one from the Open Quantum Materials Database"}, "ground_state": {"method": "r²SCAN+U", "program": "dft", "energy_above_hull_meV_per_atom": 1}, "notes_on_the_results": {"notes": ["By their coarse meshes of k-points, the list's energies can be several meV off.", "Spins are opposed in all of the Ni1–Ni2 pairs at 3.57 Å and in none of the Ni1–Ni1 pairs at 5.12 Å. The spins form alternating (0 1 −2) layers, 3.3 Å apart.", "This is the lowest state found from 13 collinear starts. The list's distances and energies, per Ni, are from rougher runs with fewer k-points, on the structure relaxed from parallel spins. With the full k-points, and relaxed only where that promised a gain, this state lies 7.2 meV per Ni below parallel spins. Relaxing this order promised next to no gain, so its structure is the one to which the parallel start relaxed. The list leaves out further states, from −5.7 up."]}}